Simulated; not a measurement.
{"formula": "SrRh2Ga3", "space_group": "Cmcm", "property": "orbital make-up of the electronic states", "method": {"name": "r²SCAN, with Löwdin's projections of the states", "program": "our DFT code", "known_error": "In our tests on 61 crystals, our DFT code and VASP agreed within 0.05 eV on a centre and 1 point on a share nine times in ten, but another choice of orbitals often changes a share by 10 to 60% of itself, and typically moves a centre by 0.1 eV, or by 0.3 for an early metal's d and 0.7 for a metal's p."}, "notes": ["Our DFT code projects the states on free atoms' orbitals, made orthogonal by Löwdin's method, and our own script averages over energy, so counts and shares are approximate.", "A shell's centre is the mean energy of the middle 80% of its filled states, over all its element's atoms, and its marks are the means around their 10% and 90% points. Its count includes its share of the bonds, so a formally empty shell has one too.", "Energies are from the Fermi level, and states are counted down to −12 eV, or −17 for Ga 4s and Ga 4p. A shell may have gaps between its marks, so its centre is a mean and needn't be a level. Weight in a distant band can pull a mark far out, and the centre too.", "Densities of states are of both spins, and are converged to about 5%, except beside narrow peaks and in dips. Those at the Fermi level are averaged over about 0.1 eV, so beside a steep edge they take in its tail.", "The rest of the states lies in shells that aren't named, such as most elements' outer s, or in no orbital, as between the atoms. Most metals' empty p shells aren't projected on, so their neighbours' counts and shares take in part of that weight.", "The empty d shell of Sr is projected on for the shares, and not for the counts.", "The d shell of Sr is wide enough to take in part of the neighbours' states, so its weight at the Fermi level can be too high."], "structure": {"cell": {"a": 10.182, "b": 7.77, "c": 5.659}, "sites": [["Sr", "4c", 0, 0.1597, 0.25], ["Rh", "8e", 0.3006, 0, 0], ["Ga", "4c", 0, 0.5653, 0.25], ["Ga", "8g", 0.1917, 0.7816, 0.25]], "relaxed_in": "r²SCAN", "starting_structure": "a calculated one from the Open Quantum Materials Database"}, "values": {"filled_shells": {"Rh 4d": {"electrons_per_atom": 8.4, "centre_eV": -2.65, "lower_mark_eV": -4.7, "upper_mark_eV": -1.1}, "Ga 4s": {"electrons_per_atom": 1.1, "centre_eV": -6.92, "lower_mark_eV": -9.1, "upper_mark_eV": -2.9}, "Ga 4p": {"electrons_per_atom": 2.2, "centre_eV": -3.2, "lower_mark_eV": -7.1, "upper_mark_eV": -0.6}}, "states_at_the_fermi_level_per_eV_per_atom": 0.36, "mean_states_per_eV_per_atom_in_ranges_from_the_fermi_level": {"−1.5 to 0 eV": 0.57, "−0.3 to 0 eV": 0.37, "0 to 0.3 eV": 0.34, "0 to 1.5 eV": 0.39}, "shares_at_the_fermi_level_percent": {"Ga 4p": 37, "Rh 4d": 35, "Sr 4d": 17, "Ga 4s": 4, "the rest": 6}, "states_at_the_fermi_level_per_eV_per_atom_of_its_element": {"Sr 4d": 0.37, "Rh 4d": 0.38, "Ga 4s": 0.03, "Ga 4p": 0.27}}, "ground_state": {"method": "r²SCAN", "program": "our DFT code", "energy_above_hull_meV_per_atom": 0, "magnetic_order": "none"}, "notes_on_the_results": {"notes": ["Within 1.5 eV of the Fermi level the density of states, per eV and atom and averaged over about 0.1 eV, is highest (1.09) at −1.35 eV. Within 1.5 eV of the Fermi level it is lowest (0.28) at +1.05 eV."]}, "run_times": {"this_property": ["Our DFT code, r²SCAN single point with density of states, 2 runs (12 atoms, 252 k-points, 1,452-point k-mesh for the density of states): 34 to 38 s each on 16 vCPUs (AMD EPYC).", "Of these, the runs added for the analysis of the shells (methods run: r²SCAN) used 9.1 vCPU-minutes.", "Of these, the runs added for the analysis of the Fermi level (methods run: r²SCAN) used 10 vCPU-minutes.", "A calculation may also rest on runs that weren't added for it."]}}